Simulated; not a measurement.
{"formula": "BiCuSF2", "space_group": "Cmcm", "property": "relaxed structure and formation energy", "method": {"name": "r²SCAN", "program": "dft", "known_error": "On oxides and halides in our tests, it missed measured formation enthalpies by 0.07 eV per atom and volumes by 1% on average. Its competing phases and elements may have used any of our builds. Put on one zero, their energies agreed within 0.13 meV per atom in nine of ten, but about one magnetic run in fifty ended in another state."}, "notes": ["A learned potential took the relaxation's first steps, and DFT finished it. No distortion of lower symmetry was looked for, except any that an order of spins or orbitals brings, so the crystal may be unstable against one.", "The values with spin–orbit coupling rest on a further run, with no atom moved. All the others leave it out. In our tests on four compounds of Pb, formation energies lay 0.12 eV per atom below measured enthalpies on average without the coupling, and 0.03 below with it.", "The hull is built from a list of measured and predicted phases of these elements, in the same method. Most of those were relaxed by a learned potential and then loosely by DFT, which in a few left the potential's cell as it was.", "In our tests the cohesive energies of 22 transition metals missed by 0.4 eV per atom on average, and a compound carries its elements' errors in proportion.", "Without spin–orbit coupling, which lowers free atoms of Tl, Pb, Bi and Po, the cohesive energy is too high.", "Our list of phases has no other structure of this formula, so none was compared.", "r²SCAN puts Cu's and Ag's filled d levels too high, so such a compound's gap is typically 1 to 2 eV too narrow, and can close.", "With spin–orbit coupling a gap in r²SCAN is usually too narrow, so it needn't be nearer the real one than the gap without."], "values": {"formation_energy_eV_per_atom": -1.461, "energy_above_hull_meV_per_atom": 72, "cohesive_energy_eV_per_atom": 3.64, "band_gap_eV": 1.91, "gap_is_direct": false, "least_direct_gap_eV": 2.08, "density_g_per_cm3": 6.43, "volume_Å3_per_atom": 17.69, "magnetic_order": "none", "formation_energy_with_spin_orbit_eV_per_atom": -1.368, "band_gap_with_spin_orbit_eV": 1.58, "least_direct_gap_with_spin_orbit_eV": 1.77, "dimensions_of_bonding": 3, "is_polar": false, "nearest_neighbours_Å": {"Cu–S": 2.12, "Bi–F": 2.35}, "neighbours": {"Bi": "6 F (2 at 2.35 and 4 at 2.55 Å) and 2 S at 2.73 Å", "Cu": "2 S at 2.12 Å (180° apart)", "S": "2 Cu at 2.12 Å (118° apart) and 2 Bi at 2.73 Å", "F": "3 Bi (1 at 2.35 and 2 at 2.55 Å)"}, "shortest_distances_of_other_pairs_Å": {"Cu–Cu": 3.63, "Bi–Cu": 3.76, "Bi–Bi": 3.86}, "lowest_mixture_of_other_formulas": [{"formula": "BiF3", "space_group": "Pnma", "share_of_atoms": 0.533, "formation_energy_eV_per_atom": -2.612, "structure_is_from": "the Materials Project"}, {"formula": "BiCuS2", "space_group": "Pnma", "share_of_atoms": 0.267, "formation_energy_eV_per_atom": -0.361, "structure_is_from": "the Materials Project"}, {"formula": "Cu3S2", "space_group": "P-42_1m", "share_of_atoms": 0.167, "formation_energy_eV_per_atom": -0.267, "structure_is_by_analogy": true}, {"formula": "Cu", "share_of_atoms": 0.033}], "energy_above_that_mixture_meV_per_atom": 72}, "structure": {"cell": {"a": 3.864, "b": 12.629, "c": 7.251}, "sites": [["Bi", "4c", 0, 0.2607, 0.25], ["Cu", "4a", 0, 0, 0], ["S", "4c", 0, 0.913, 0.25], ["F", "8f", 0, 0.3142, 0.5604]], "relaxed_in": "r²SCAN", "before_relaxation": {"source": "a calculated one from the Open Quantum Materials Database", "space_group": "Cmcm", "cell": {"a": 3.812, "b": 12.289, "c": 7.362}, "sites": [["Bi", "4c", 0, 0.2574, 0.25], ["Cu", "4a", 0, 0, 0], ["S", "4c", 0, 0.9149, 0.25], ["F", "8f", 0, 0.3183, 0.561]]}}, "notes_on_the_results": {"notes": ["Through its 2 S and 6 F, Bi shares faces with 2 Bi, and edges with 4 Bi. That count leaves out Cu.", "The formation energy is relative to rhombohedral Bi, fcc Cu, orthorhombic S₈ and F₂ molecules.", "No moments survive from a start with parallel spins.", "The band gap is indirect, from Γ to the zone-boundary point k = (0, 1, 0). The least direct gap lies at the zone-boundary point k = (0, 1, 0). Here k is in the reciprocal axes of the conventional cell."]}, "run_times": {"relaxation_and_ground_state": ["The learned potential PET-MAD, first guess at the structure, which DFT may not use (10 atoms): 10 s on 4 vCPUs (AMD EPYC).", "r²SCAN single point, 2 runs (10 atoms): 4 s (45 k-points) and 7 s (48 k-points, spin-polarised) on 4 vCPUs (AMD EPYC).", "r²SCAN relaxation (10 atoms, 48 k-points, 8 steps): 12 s on 4 vCPUs (AMD EPYC).", "r²SCAN relaxation (10 atoms, 240 k-points, 2 steps): 4 s on 16 vCPUs (AMD EPYC).", "r²SCAN single point with band energies, 2 runs (10 atoms, 48 k-points): 7 s (bands at 81 k-points) and 7 s (bands at 19 k-points) on 4 vCPUs (AMD EPYC).", "r²SCAN+SOC single point with band energies (10 atoms, 45 k-points, bands at 10 k-points): 12 s on 4 vCPUs (AMD EPYC).", "r²SCAN+SOC single point with band energies (10 atoms, 45 k-points, with a search for the band edges over many further k-points): 8 s on 16 vCPUs (AMD EPYC).", "Together these used 7.1 vCPU-minutes."]}}